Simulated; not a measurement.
{"formula": "TiV6Al2", "space_group": "C2/m", "property": "orbital make-up of the electronic states", "method": {"name": "r²SCAN, with Löwdin's projections of the states", "program": "our DFT code", "known_error": "In our tests on 61 crystals, our DFT code and VASP agreed within 0.05 eV on a centre and 1 point on a share nine times in ten, but another choice of orbitals often changes a share by 10 to 60% of itself, and typically moves a centre by 0.1 eV, or by 0.3 for an early metal's d and 0.7 for a metal's p."}, "notes": ["Our DFT code projects the states on free atoms' orbitals, made orthogonal by Löwdin's method, and our own script averages over energy, so counts and shares are approximate.", "A shell's centre is the mean energy of the middle 80% of its filled states, over all its element's atoms, and its marks are the means around their 10% and 90% points. Its count includes its share of the bonds, so a formally empty shell has one too.", "Energies are from the Fermi level, and states are counted down to −17 eV. A shell may have gaps between its marks, so its centre is a mean and needn't be a level. Weight in a distant band can pull a mark far out, and the centre too.", "Densities of states are of both spins, and are converged to about 5%, except beside narrow peaks and in dips. Those at the Fermi level are averaged over about 0.1 eV, so beside a steep edge they take in its tail.", "The rest of the states lies in shells that aren't named, such as most elements' outer s, or in no orbital, as between the atoms. Most metals' empty p shells aren't projected on, so their neighbours' counts and shares take in part of that weight.", "The remaining notes are on the crystal's structure and ground state.", "r²SCAN can give a metal moments that are too large, or that the real one lacks, and can choose the wrong order.", "r²SCAN's large moments on V made several metals' volumes over 5% too large in our tests."], "values": {"filled_shells": {"Ti 3d": {"electrons_per_atom": 2.9, "centre_eV": -1.58, "lower_mark_eV": -3.3, "upper_mark_eV": -0.5}, "V 3d": {"electrons_per_atom": 4.0, "centre_eV": -1.39, "lower_mark_eV": -3.0, "upper_mark_eV": -0.4}, "Al 3p": {"electrons_per_atom": 2.6, "centre_eV": -2.75, "lower_mark_eV": -5.2, "upper_mark_eV": -0.7}}, "states_at_the_fermi_level_per_eV_per_atom": 0.53, "mean_states_per_eV_per_atom_in_ranges_from_the_fermi_level": {"−1.5 to 0 eV": 1.36, "−0.3 to 0 eV": 0.75, "0 to 0.3 eV": 0.53, "0 to 1.5 eV": 0.74}, "shares_at_the_fermi_level_percent": {"V 3d": 77, "Ti 3d": 8, "Al 3p": 6, "the rest": 9}, "states_at_the_fermi_level_per_eV_per_atom_of_its_element": {"Ti 3d": 0.36, "V 3d": 0.62, "Al 3p": 0.15}}, "structure": {"cell": {"a": 12.581, "b": 4.364, "c": 5.156, "beta": 112.31}, "sites": [["Ti", "2a", 0, 0, 0], ["V", "4i", 0.2328, 0, 0.1329], ["V", "4i", 0.3388, 0, 0.6796], ["V", "4i", 0.4471, 0, 0.2274], ["Al", "4i", 0.1177, 0, 0.571]], "relaxed_in": "r²SCAN", "starting_structure": "a calculated one from the Alexandria database"}, "ground_state": {"method": "r²SCAN", "program": "our DFT code", "energy_above_hull_meV_per_atom": 79, "magnetic_order": "antiferromagnetic"}, "notes_on_the_results": {"notes": ["Within 1.5 eV of the Fermi level the density of states, per eV and atom and averaged over about 0.1 eV, is highest (1.58) at −1.25 eV. It stays above half of that from −2.63 to −0.18 eV, which reaches beyond those 1.5 eV. Within 1.5 eV of the Fermi level it is lowest (0.51) at +0.20 eV."]}, "run_times": {"this_property": ["Our DFT code, r²SCAN single point with density of states (18 atoms, 168 k-points, 1,170-point k-mesh for the density of states, spin-polarised): 82 s on 16 vCPUs (AMD EPYC)."]}}